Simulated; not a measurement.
{"formula": "ScCu4Sn", "space_group": "F-43m", "property": "electron–phonon coupling and superconductivity", "method": {"name": "An attempt at harmonic phonons and their coupling to the electrons by linear response in PBEsol, with spin–orbit coupling, and then at the isotropic Eliashberg equations, with an assumed μ* of 0.13, the conventional value (arXiv:cond-mat/9604124), which we take at the phonons' root mean square energy", "program": "dft"}, "notes": ["The second relaxation has no spin–orbit coupling.", "It's in PBEsol since we don't run r²SCAN's linear response with spin–orbit coupling."], "caution": "Some of these results are doubtful; see the notes after them.", "values": {"electron_phonon_coupling_lambda": null, "superconducting_temperature_K": null}, "structure": {"cell": {"a": 7.041}, "sites": [["Sc", "4a", 0, 0, 0], ["Cu", "16e", 0.6255, 0.6255, 0.6255], ["Sn", "4c", 0.25, 0.25, 0.25]], "relaxed_in": "r²SCAN", "starting_structure": "a calculated one from the Materials Project"}, "ground_state": {"method": "r²SCAN", "program": "dft", "energy_above_hull_meV_per_atom": 98, "magnetic_order": "none"}, "notes_on_the_results": {"notes": ["No value is given. Its phonons are real at the calculated wavevectors but come out imaginary between them, as they do in a crystal that is nearly unstable, or on a mesh that is too coarse. One such is 0.9i meV, which may be a real instability or the interpolation's fault. There were 3 runs, in which the phonons' mesh, the k-points and the Fermi surface's mesh stood for supercells of the following widths. At 12, 36 and 97 Å, some phonons came out imaginary between the calculated wavevectors, and λ was 1.37. At 15, 45 and 109 Å, some phonons came out imaginary between the calculated wavevectors, and λ was 1.35. At 20, 40 and 109 Å, some phonons came out imaginary between the calculated wavevectors. No larger mesh was tried, by our limits on a calculation's memory and time. The last run that gave numbers is the one at 15, 45 and 109 Å.", "The run's numbers follow all the same. They may be far off.", "The DFT code relaxed the crystal again in PBEsol, where its volume is 1.6% smaller. Linear response gave its harmonic phonons and their coupling to the electrons, with spin–orbit coupling, on a mesh that stands for a supercell 15 Å wide. The electrons' smearing of 0.4 eV, with which the phonons were calculated, can hide a weak charge-density wave. For the sums over the Fermi surface, the phonons and their coupling were interpolated onto a much denser mesh.", "Coupling: λ = 1.35, with 0.69 states per eV per atom at PBEsol's Fermi level. The density of states is averaged over much less than 0.1 eV, and a mean over that range differs from it. The phonons that couple have a logarithmic mean of 7.1 meV and a root mean square of 11.0 meV, so λ⟨ω²⟩ = 163 meV². That product goes inversely as the mass of the atoms that move, so it weighs light atoms most, and compares the strength of scattering only between crystals of like masses. The highest phonon is 38.0 meV.", "Phonons under 5.9 meV give half of λ. By wavevector, the 32% of the zone that couples most strongly gives half. The three lowest of the 18 branches give 70%. By the atoms that move, Sc gives 0.22, Cu gives 0.61 and Sn gives 0.53.", "Transition: the isotropic Eliashberg equations give 7.8 K with an assumed repulsion of μ* = 0.13 at the phonons' root mean square energy, 9.0 K with 0.10 and 6.7 K with 0.16. McMillan's formula gives 7.6 K, and Allen and Dynes's 8.5 K.", "The anisotropic equations, which let the gap vary over the Fermi surface as it can in a clean crystal, and follow the density of states away from the Fermi level, give 7.9 K. At a quarter of that temperature, the middle 90% of the states at the Fermi level have gaps of 1.26 to 1.63 meV, a spread of 26% of their mean.", "The coupling makes the electrons 1 + λ = 2.35 times as heavy, and with that their heat capacity over the temperature is γ = 22.95 mJ/(mol K²) per formula unit. The bands alone give a plasma energy of E = 4.0 eV and a Fermi speed of v = 0.36 × 10⁶ m/s, in the mean over directions. Without defects, the London penetration depth is then ħc√(1 + λ)/E = 75 nm. Mitrović's fit gives a superconducting gap of Δ = 1.4 meV for the isotropic transition, and so a coherence length of ħv/(πΔ(1 + λ)) = 22.8 nm.", "With an eighth of the points on the mesh for the Fermi surface, λ comes out 2% lower, and the transition 0.2 K lower. The density of states on the mesh for the Fermi surface is 7% above the converged one, so λ is probably about as much too high. The figure that is given for the states at the Fermi level is the converged one, and not the mesh's. These numbers are from the run at 15, 45 and 109 Å. The usual correction of the interpolated phonons, from a finer mesh of k-points, couldn't be had, so they are interpolated plainly, which can put λ a fifth or more off.", "Its λ is over 1.3, and one so large is often overstated. In our test, three compounds with one got about two to three times the λ that measurements give. Spin fluctuations are left out, and if they are strong here they would lower the transition, or remove it."], "on_the_method": {"known_error": "In our tests on 11 heavy superconductors it gave 0.4 to 3.4 times the measured transition temperatures, and typically 0.8 times. Those runs had passed the checks that this one failed."}}, "run_times": {"this_property": ["PBEsol single point, 2 runs (6 atoms): 5 s (5×5×5 k-mesh) and 8 s (1,024 k-points) on 4 vCPUs (AMD EPYC).", "PBEsol relaxation (6 atoms, 432 k-points, 6 steps): 8 s on 4 vCPUs (AMD EPYC).", "PBEsol+SOC DFPT electron–phonon coupling with its ground state, Boltzmann resistivity and Eliashberg equations, 2 runs (6 atoms): 12 min (9×9×9 k-mesh, 3×3×3 q-mesh, 22×22×22 fine k- and q-mesh) and 28 min (432 k-points, 16-point q-mesh, 8,192-point fine k- and q-mesh) on 60 vCPUs (Intel Xeon).", "PBEsol+SOC DFPT electron–phonon coupling with its ground state, Boltzmann resistivity and Eliashberg equations, completed despite an imaginary phonon (6 atoms, 8×8×8 k-mesh, 4×4×4 q-mesh, 22×22×22 fine k- and q-mesh): 16 min on 60 vCPUs (Intel Xeon).", "Together these used 57 vCPU-hours."]}}